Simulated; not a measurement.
{"formula": "MnTiO3", "space_group": "R-3", "property": "the optical frequencies, with the atoms that move in each", "method": {"name": "lattice dynamics at Γ, starting from the crystal as relaxed in PBEsol", "program": "our DFT code", "run_in": "PBEsol", "as_run": ["Our DFT code calculated the vibrations at Γ by perturbation theory in PBEsol, for the relaxed crystal, in its magnetic order."], "in_general": "The harmonic frequencies at the zone centre of the primitive cell are calculated in the ground state's own method and magnetic order, for a metal or an insulator. They leave out the longitudinal shift, anharmonicity and the rest of the zone, so they can't show that a crystal is stable. Against 15 or more crystals' measurements, r²SCAN's and HSE06's highest frequency was typically 2 or 3% off, more if soft. Our DFT code gives the force constants, or VASP the forces on displaced atoms, from which our own scripts take them. The scripts impose the crystal's symmetry and the acoustic sum rule, and find the modes."}, "notes": ["Our DFT code calculated the vibrations at Γ by perturbation theory in PBEsol, for the relaxed crystal, in its magnetic order."], "values": {"lowest_optical_vibration_at_Γ_in_cm⁻¹": 161, "highest_vibration_at_Γ_without_the_longitudinal_shift_in_cm⁻¹": 629}, "structure": {"cell": {"a": 5.072, "c": 14.081}, "sites": [["Mn", "6c", 0, 0, 0.1436], ["Ti", "6c", 0, 0, 0.3528], ["O", "18f", 0.0168, 0.3706, 0.9212]], "relaxed_in": "PBEsol", "starting_structure": "a measured one from the Crystallography Open Database"}, "notes_on_the_results": {"notes": ["Optical vibrations at Γ in cm⁻¹, each with the element that has the largest share of its kinetic energy: 161 (88% Mn), 181 (×2, 91% Mn), 207 (×2, 57% Mn), 215 (52% Mn), 230 (87% Ti), 253 (×2, 94% O), 280 (×2, 75% O), 323 (×2, 55% Ti), 348 (71% O), 353 (99% O), 391 (×2, 92% O), 442 (×2, 74% O), 457 (56% O), 462 (98% O), 493 (×2, 86% O), 573 (×2, 86% O), 604 (99% O), 629 (95% O). In a polar crystal these are the transverse frequencies.", "Each element's frequency in cm⁻¹, if one of its atoms moved in every primitive cell, all in step, with the other atoms held, as a root mean square over sites and directions: Mn 190, Ti 325 and O 421. The root mean square of all the frequencies at Γ, with the three acoustic ones as zero, is 367 cm⁻¹."]}, "run_times": {"this_calculation": ["Our DFT code, PBEsol DFPT Γ-point phonons with their ground state (10 atoms, 6×6×6 k-mesh, spin-polarised): 1.7 min on 16 vCPUs (AMD EPYC)."]}}